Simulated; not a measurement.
{"fragment": "RuO(OH)", "formula": "RuHO2", "face": "RuAl(110)", "about": "Part of a network of reactions for the thermal atomic layer deposition of RuAl on itself. The slab was cut from the crystal at rev-vdW-DF2's lattice (a = 2.993 Å), and is 6.3 Å thick, with its lowest 50% of atoms held and Al and Ru outermost. In rev-vdW-DF2 its surface energy is 42% above that of the lowest face that was tried, (100), at chemical potentials midway between those of the film's equilibria with its two neighbouring solids. In rev-vdW-DF2's tests of this slab with Cl, CO and an adatom, a finer k-mesh than the energies' moved an energy of adsorption by up to 0.007 eV (0.4%), a wider cell (where the site was the same) by 0.01 eV (0.6%), and more held layers by 0.05 eV (2.7%), where the percentages are of those energies' mean size. The clean slab has no moment in rev-vdW-DF2, but r²SCAN+rVV10 has a magnetic state that is 1 meV an atom lower, which isn't used.", "method": "Plane-wave PAW DFT. rev-vdW-DF2 made the structures and vibrations, from starts that learned potentials proposed, and r²SCAN+rVV10, optB88-vdW and RPBE are single points on those structures. optB88-vdW is close kin to rev-vdW-DF2, so their agreement shows little, and RPBE has no dispersion, so it binds large fragments too weakly. A star marks what is adsorbed. Each fragment is alone in its cell on a clean face, where a film that grows is crowded and rough. Energies are electronic, with no zero-point energy unless they say so. The slab is Al32Ru32, with its lowest 32 atoms held, in a cell of 1.01 nm² by 22.5 Å, with a dipole correction. Its k-mesh is 2×2 shifted for structures and 3×3 for energies, which are extrapolated from a Gaussian smearing of 0.2 eV. Each energy had a search for lower electronic states. rev-vdW-DF2's also tested for a magnet, and the other methods have spin only where it found one. Free molecules and solids were relaxed in rev-vdW-DF2 too, in cells and meshes of their own, and each method has one cutoff for them and the slab. Atoms count as bonded within 1.22 times the sum of their covalent radii plus 0.1 Å, and hollows of different stacking aren't told apart. Wavenumbers are with the slab held still, so by the reduced mass the stretch of a bond to one of its atoms is too low, by up to about half where that atom is much the lighter.", "search": "The learned potential PET-MAD relaxed 112 starts, which were made by docking it at random sites. It then tried 64 changes to the lowest. Another learned potential relaxed 144 more starts. DFT relaxed 5 of the proposed structures.", "known_errors": ["Against 9 binding energies of H, O and small molecules on Ru, Rh and Ir, derived from measurements, the mean absolute error was 0.33 eV (29% of the mean size) in rev-vdW-DF2, 0.49 (43%) in r²SCAN+rVV10, 0.33 (29%) in optB88-vdW and 0.29 (25%) in RPBE. In rev-vdW-DF2, all of them were too strong. RPBE's error is mostly that of NH₃ and two alkanes, which it binds too weakly or not at all. In rev-vdW-DF2, 7 differences between them of over 0.2 eV (0.61 on average) were 25% off, and 100% had the right sign. So rev-vdW-DF2 missed our pass mark (0.2 eV and 25%, with differences under 50% off and 85% right in sign). Trends between faces are barely tested. No measured case had a halogen, a precursor or a large ligand, or was on Mo or a compound.", "In all 26 whole reactions that were checked against tabulated enthalpies (of metal halides, carbonyls and RuO₄), all four methods put the way from the gaseous precursor to the film too far uphill, by a mean 1.6 to 1.9 eV a molecule (47% to 57% of the mean size). Their spread doesn't show this error, and how it's shared among the steps is unknown.", "A random 75 early fragments were searched again, about three times as hard and from another seed. In rev-vdW-DF2 that found a state over 0.1 eV lower (3% of a mean formation energy) in 6 of them, by at most 0.8 eV. The larger ones among them had had about 50 to 65 starts on PET-MAD, where later ones have 112."], "first_starts_that_became_something_else_on_PET-MAD": {"RuO* + OH*": 4, "Ru(OH)* + O*": 2, "Ru* + OH* + O*": 2}, "formation_energy_eV": {"reaction": "Ru(solid) + 2 H2O(g) → RuO(OH)* + 1.5 H2(g)", "rev-vdW-DF2": 0.24, "r²SCAN+rVV10": 0.24, "optB88-vdW": -0.03, "RPBE": 0.99, "range": "1.02 eV, 272% of their mean size (0.27 eV without RPBE)", "signs": "too near zero to tell"}, "in_rev-vdW-DF2": {"bonded": "Ru to 3 Al and 2 Ru; O to 1 Al; O to 1 Al and 1 Ru", "bonds_to_the_slab_Å": {"Ru1–Ru(s)": [2.26, 2.7], "Ru1–Al(s)": [2.48, 3.08, 3.13], "O2–Al(s)": [1.89], "O4–Al(s)": [1.84], "O4–Ru(s)": [2.02]}, "own_bonds_Å": {"Ru1–O2": 2.14, "O2–H3": 0.97, "Ru1–O4": 1.99}, "bader_charge_e": -1.87, "bader_charges_e": {"Ru1": 0.08, "O2": -1.3, "H3": 0.56, "O4": -1.2}, "work_function_eV": {"clean": 4.91, "with_it": 4.64}, "d_band_centre_of_the_bonded_atoms_when_clean_eV": -0.83, "largest_move_of_a_slab_atom_Å": 0.66, "poses_and_their_eV_above_it_on_the_structures_mesh": [["Ru to 3 Al and 2 Ru; O to 1 Al; O to 1 Al and 1 Ru", 0.0], ["Ru to 2 Al and 2 Ru; O to 1 Al (×2)", 0.15], ["Ru to 2 Al and 2 Ru; O to 1 Al and 1 Ru", 0.19], ["Ru to 2 Al and 2 Ru; O to 1 Al; O to 2 Al and 1 Ru", 0.2]], "structure_Å": "Ru1 0.00 0.00 1.65; O2 -2.00 -0.40 2.28; H3 -2.41 0.32 2.79; O4 1.98 0.12 1.48; Al(s) -1.05 1.55 0.02; Al(s) -2.80 -0.77 0.61; Al(s) 2.56 -1.04 0.18; Ru(s) -0.36 -1.20 -0.23; Ru(s) 1.58 1.54 0.09"}, "run_times": ["a search for a fragment's poses with the learned potential PET-MAD (68 atoms): 357 s on 16 vCPUs (AMD EPYC).", "relaxations with a learned potential, and not DFT (68 atoms): 9 s on one shared H100.", "rev-vdW-DF2 relaxation of a slab, 6 runs (64 to 68 atoms): 22 to 197 s each on 16 vCPUs (AMD EPYC, Intel Xeon).", "rev-vdW-DF2 single point on a slab, with a search for lower electronic states, 3 runs (64 to 68 atoms): 40 to 566 s each on 16 vCPUs (AMD EPYC, Intel Xeon).", "r²SCAN+rVV10 single point on a slab, with a search for lower electronic states, 2 runs (64 to 68 atoms): 60 to 173 s each on 16 vCPUs (AMD EPYC, Intel Xeon).", "optB88-vdW single point on a slab, with a search for lower electronic states, 2 runs (64 to 68 atoms): 61 to 133 s each on 16 vCPUs (Intel Xeon).", "RPBE single point on a slab, with a search for lower electronic states, 2 runs (64 to 68 atoms): 22 to 40 s each on 16 vCPUs (Intel Xeon).", "rev-vdW-DF2 force constants of an adsorbate by finite differences in the DFT code (68 atoms): 414 s on 16 vCPUs (Intel Xeon)."]}